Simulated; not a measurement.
{"formula": "Sc2Pd5Sn", "space_group": "Pbam", "property": "Bader charges", "method": {"name": "r²SCAN, with Bader's analysis of the density", "program": "our DFT code", "known_error": "In our tests on over 100 crystals, our DFT code's and VASP's mean charges of an element differed by 0.01 e in the median, and by about 0.3 e at most, in perchlorates, where our DFT code's match a calculation with all the electrons."}, "notes": ["Sites are numbered by element in the order of the structure's list, and are given only where an element's atoms differ by 0.05 e or more.", "A Bader charge is not an oxidation state: in a salt it's usually smaller, and in an alloy it also counts how the atoms share the space.", "Our own script averages the atoms' charges, and gives any maximum of the density on a bond between two like atoms of a non-metal or metalloid to those atoms.", "Electrons between the atoms, as in an electride, count as an atom's unless the density has a maximum there.", "The values leave out spin–orbit coupling."], "structure": {"cell": {"a": 5.678, "b": 11.184, "c": 4.204}, "sites": [["Sc", "4g", 0.1835, 0.1414, 0], ["Pd", "2b", 0, 0, 0.5], ["Pd", "4g", 0.1995, 0.3851, 0], ["Pd", "4h", 0.0664, 0.7503, 0.5], ["Sn", "2d", 0, 0.5, 0.5]], "relaxed_in": "r²SCAN", "starting_structure": "a calculated one from the Alexandria database"}, "values": {"mean_charges_e": {"Sc": 1.67, "Pd": -0.73, "Sn": 0.32}, "charges_of_unlike_sites_e": {"Pd1": -0.75, "Pd2": -0.78, "Pd3": -0.68}, "mean_basin_volumes_Å3": {"Sc": 10.2, "Pd": 19.0, "Sn": 18.2}}, "ground_state": {"method": "r²SCAN", "program": "our DFT code", "energy_above_hull_meV_per_atom": 47, "magnetic_order": "none"}, "run_times": {"this_property": ["Our DFT code, r²SCAN single point with Bader charges (16 atoms, 378 k-points): 24 s on 16 vCPUs (AMD EPYC)."]}}